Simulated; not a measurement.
{"film": "IrAl", "face": "IrAl(110)", "precursor": "Ir(CH2CHCH2)(CO)3", "co_reactants": ["Al(CH3)2Cl", "H2"], "about": "A calculated cycle of thermal atomic layer deposition (ALD), in growth on one face of the film itself, so it says nothing of nucleation on another material. Its values are calculated, and use a measurement only where they say so. The precursor and the process may never have been tried, and volatility wasn't calculated. * marks an adsorbed species, (g) a gas and (s) a solid. Formulas show which atoms are joined, and no multiple bonds.", "caveat": "In rev-vdW-DF2's tests of this slab with Cl, CO and an adatom, a finer k-mesh than the energies' moved an energy of adsorption by up to 0.04 eV (2.2%), a wider cell (where the site was the same) by 0.02 eV (1.0%), and more held layers by 0.08 eV (4.1%), where the percentages are of those energies' mean size.", "series": ["Thermal ALD on IrAl(110) with Al(CH3)2Cl and then H2, in which the metal's precursor changes", "Thermal ALD on IrAl(110) from Ir(CH2CHCH2)(CO)3, in which the co-reactant changes", "Thermal ALD from Ir(CH2CHCH2)(CO)3 and Al(CH3)2Cl and then H2, in which the film or its face changes"], "conditions": "Ir(CH2CHCH2)(CO)3 at 10 Pa for 2 s, then Al(CH3)2Cl at 100 Pa for 10 s, then H2 at 100 Pa for 10 s, each followed by 5 s in vacuum. Single Al(CH3)2Cl units are in equilibrium with larger molecules, which are taken to land as such units with no barrier.", "method": {"slab": "The slab was cut from the crystal at rev-vdW-DF2's lattice (a = 3.006 Å), and is 6.5 Å thick, with its lowest 50% of atoms held and Al and Ir outermost. In rev-vdW-DF2 it had the lowest surface energy, by only 1 to 3%, of 8 endings of 5 low-index faces that aren't polar, each in its smallest cell, at chemical potentials midway between those of the film's equilibria with its two neighbouring solids.", "dft": "Plane-wave PAW DFT in our DFT code. Each adsorbed fragment and each step was calculated alone on a slab about 11 to 14 Å wide. Learned potentials proposed poses and paths, and rev-vdW-DF2 gave the structures and the adsorbates' harmonic vibrations. r²SCAN+rVV10, optB88-vdW and RPBE are single points on those. optB88-vdW is close kin to rev-vdW-DF2, so their agreement shows little. RPBE has no dispersion, and can leave a molecule unbound on those structures, which acts as a false barrier to its landing, so its kinetics means little for bulky precursors.", "network": "The steps were listed by rule: the loss of each ligand, the scissions of small fragments, chosen transfers of H and of ligands, and the ways to volatile products. A step outside that list may be faster. A metal complex or silane that any of our cycles doses is taken only in the pose in which it lands, even where a step makes it on the face. Some have a form that is lower by 0.2 to about 2 eV, so such a step can be far too slow. A larger ligand breaks down only by the one or two routes that a rough search with the learned potential PET-MAD found easiest, and takes H in one order. That choice matters: for one Ru precursor, adding other cycles' carbon fragments cut the growth 7 to 600 times, and the precursor's own deposition thousands of times. The co-reactant by itself runs on all this cycle's steps, which depend on the precursor's ligands, so its own deposit, and whether growth counts as self-limited, can differ greatly between cycles on one face.", "rates": "Harmonic transition-state theory, on the adsorbates' own modes less a saddle's lowest, with those under 50 cm⁻¹ raised to that, and ideal gases with their full entropy. There's no tunnelling, and equivalent paths count once. Diffusion and a molecule's landing in its adsorbed state are assumed to have no barrier. An atom joins or leaves a solid, with no barrier, as a bare adatom. On a flat face a lone one usually lies well above the solid, so the last ligand may leave more easily at a real step or island. A metal atom can also do so with one of the face's O, as at a kink, and in a further run with one halogen. Either can give etching, which may or may not be real. Where DFT's layers of a compound film's own elements, or of Al or Zn, gather into islands, atoms also pass straight between those and the solids, which can speed etching as well as growth, though a step's values are a lone adatom's. Other atoms first have to leave theirs.", "simulation": "Our own mean-field rate equations, with 15 sites a nm² and nothing fitted to measurements, ran from the clean face for up to 100 cycles. Residues can go on building up for thousands, so even a growth that isn't marked as still changing may later fall, or stop. By-products never return, one with a metal, Si or B but no C or H leaves no faster than its vapour pressure in that functional allows (where it isn't also a reactant, and the calculated solids and 100 Pa of O2 can make it up; RPBE's is often many powers of ten above the others', and can give false etching), and the face keeps its structure. In a cycle, residues stay on top and block the face, and a solid that their chemical potentials favour is only noted. The precursor was also run by itself, on the steps that all its cycles on this face share, and once more with its metal's carbides, nitrides, oxides and phosphides free to grow and one atomic layer of the film within reach. Any carbon of its own can also become graphite, with no barrier, in a third such run, and in no other. In those three its own O, and its N except on a nitride, are crowded as its other fragments are. No other solid has a surface of its own, so the model can miss the growth of an oxide that ends a real window. The cycles ended sooner only where they repeated exactly, or were very slow to integrate. Any others are marked as still changing if their deposit varied by over 5% plus 0.005 atoms a nm² in the last 30, unless they swing. A swing's mean can depend on the time steps. The metal and each calculated compound of the film's two elements can grow, with no barrier to nucleation or to mixing, though a bare metal atom reaches a compound only through its pure solid, and one atomic layer of the earlier film can react in each cycle, or in the whole of a reactant's run by itself. Many windows rest on that depth. Bare foreign adatoms that are under 1e-20 a site name no solid, unless the face also holds islands of them, or bare carbon chains. A gas whose solids weren't calculated is assumed to have another halide's vapour pressure: IrCl3 takes IrI3's. In rev-vdW-DF2 at 300 °C, 37 pairs of one metal's like chlorides, bromides and iodides, of which at least one was under 100 Pa, differed by a mean 0.8 powers of ten (6% of the free energy of vaporisation), and Mo's and Rh's fluorides by up to 4.", "crowding": "A fragment's binding weakens as in DFT's layers of it, or of one with the same two or more atoms other than H, and steeply beyond the densest, which a small cell can make too sharp for a large ligand. Any other, and NH3, is raised by the layer's spreading pressure times its van der Waals footprint, and if it's volatile by at most its binding. Any attraction in DFT's layers is left out, unless single atoms gather into islands. A gas with a calculated vapour pressure counts as volatile above 1e-4 Pa, a sharp switch that can itself start or stop the growth. Only this cycle's own layers lend their curves, so another cycle on this face may crowd the same fragment differently. A molecule that may lie on top of the layer takes almost no room, so one that evaporates slowly can pile up past a layer. A metal complex's saddle is raised as its reactants are, and any other by the mean of its two sides. There are no hydrogen bonds between unlike species, so NH3 and H2O are hindered too much. In 5678 of our rev-vdW-DF2 calculations of a fragment or a saddle in a layer of another, made after this rule was chosen, the mean rise was 0.52 eV, and 0.80 eV by this rule, whose mean error was 0.50 eV (77% of the rises' mean size). 40% of those layers were of O, CO, Cl or F, and 75% on pure metals. A full layer can jam, since a step's products need their whole size in it, which can give a false lack of growth. Growth can be very sensitive to those sizes: making one residue 7% smaller cut one cycle's a hundredfold, and giving fragments that differ only in H their own sizes, in place of one, moved some onsets by over 200 K, in several functionals alike. The model also assumes that H crowds only H, that bare metal atoms crowd only each other, that a co-reactant's own O, N, halogen, Si, B, Al or Zn species crowd only each other (but for O beside a halide or oxide precursor), and that all the rest crowd each other. In DFT's layers those groups do crowd each other. The assumption stands in for a real layer's defects and for reactions on top of it, so the groups' amounts can add up to more than a real face holds. One further run has a single group. Where a layer was calculated in two cells, and its lone fragment binds more strongly in the wider one than in the narrower, that gain is left out, as is any smaller repulsion."}, "checks_against_measurements": ["This model missed our pass mark against published processes (70% of each outcome right, and temperatures within 50 K, better than guessing their median and 75% in order). So did an earlier version, whose cases guided its changes. It ran at its own doses, on flat faces, and is fitted to no case, but wasn't built blind to any. Growth counted, self-limited or not, at any temperature that the paper tried, unless one foreign solid stayed favoured. The figures are rev-vdW-DF2's. Its new cases are too few for a pass. Of 6 processes that grew the metal, it grew it in 3, but all of those are just old cases with one more dose. In 6 that grew an oxide or a nitride, it grew no metal, but nothing else either. For 7 precursors, its temperatures of decomposition were a mean 219 K from the published ones (42% of the absolute temperature; +162 K with its sign), or 120 K (23%; +40 K) if their carbon can become graphite, against 85 K for guessing their median. Many of the published ones are only upper bounds, and one is disputed. On the old cases, which are no test of the changes, it grew the metal in 19 of the 24 that did (RPBE in 4, and rev-vdW-DF2 in 2 if every adsorbate crowds every other), and wrongly in 3 of the 11 that didn't. It was off by 78 K (16%; +58 K) in 18 lowest reported temperatures of growth, against 47 K for guessing, and by 267 K (50%; +255 K) in 8 of decomposition, or 126 K (24%; +37 K) with graphite, against 86 K. Temperatures outside 50 to 650 °C count as those ends, and without graphite 9 of the 15 precursors didn't decompose below 650 °C. Most of the processes that grew the metal burn the ligands of Ru, Rh or Ir, and none confirms the model's growth from a chloride, or of a silicide or an aluminide.", "Against the tabulated enthalpies of 26 whole reactions of 12 precursors (halides, carbonyls and RuO₄), for each molecule of precursor, the mean absolute error was 1.57 eV (47% of the mean size) in rev-vdW-DF2, 1.59 (47%) in r²SCAN+rVV10, 1.94 (57%) in optB88-vdW and 1.76 (52%) in RPBE. Every one was too far uphill in every method, so the methods' spread doesn't show this error. VASP repeated three of them in all but RPBE, and was a further 0.05 to 0.36 eV uphill (2% to 13% of the error). In rev-vdW-DF2, 93 differences between them of over 0.3 eV (5.1 on average) were 15% off, and 95% had the right sign. So rev-vdW-DF2 missed our pass mark (0.5 eV and 15%). For 3 that burn two precursors' ligands, the mean absolute error was 5.53 eV (8.9% of the mean size) in rev-vdW-DF2, 4.46 (7.1%) in r²SCAN+rVV10, 5.67 (9.1%) in optB88-vdW and 4.88 (7.8%) in RPBE. So rev-vdW-DF2 missed our pass mark (the same).", "Against 15 barriers of small molecules on Ru, Rh, Ir and NiAl, derived from measurements (three are those of functionals that match molecular beams, one of them RPBE), the mean absolute error was 0.41 eV (46% of the mean size) in rev-vdW-DF2, 0.50 (55%) in r²SCAN+rVV10, 0.35 (39%) in optB88-vdW and 0.16 (18%) in RPBE. On average rev-vdW-DF2 put the 7 from the gas 0.56 eV (77%) too low, the 5 splittings on the surface 0.29 eV (31%) too low and the 3 recombinations 0.28 eV (22%) too high. In rev-vdW-DF2, 29 differences between them of over 0.2 eV (0.87 on average) were 58% off, and 86% had the right sign. So rev-vdW-DF2 missed our pass mark (0.2 eV and 25%, with differences under 50% off and 85% right in sign). RPBE met it. Trends between faces are barely tested. No measured case had a halogen, a precursor or a large ligand, or was on Mo or a silicide.", "Against 9 binding energies of H, O and small molecules on Ru, Rh and Ir, derived from measurements, the mean absolute error was 0.33 eV (29% of the mean size) in rev-vdW-DF2, 0.49 (43%) in r²SCAN+rVV10, 0.33 (29%) in optB88-vdW and 0.29 (25%) in RPBE. In rev-vdW-DF2, all of them were too strong. RPBE's error is mostly that of NH₃ and two alkanes, which it binds too weakly or not at all. In rev-vdW-DF2, 7 differences between them of over 0.2 eV (0.61 on average) were 25% off, and 100% had the right sign. So rev-vdW-DF2 missed our pass mark (0.2 eV and 25%, with differences under 50% off and 85% right in sign). Trends between faces are barely tested. No measured case had a halogen, a precursor or a large ligand, or was on Mo or a compound."], "this_network": {"fragments": 80, "steps": {"with a saddle": 112, "with no saddle on their lowest proposed path": 3, "with an estimated top": 7, "dropped, since a fragment of theirs falls apart by itself": 1, "left out for want of a value": 1}, "layers": 16, "left_out": ["HCl* + O* → OH* + Cl*"]}, "how_steps_are_given": "Each functional's list is the reaction energy and the barrier (electronic, in eV), and log10 of the rate constant per second at 200, 300 and 400 °C. All are for the bare face, and count from reactants that lie apart, so crowding changes them. A rate is the constant times each reactant's coverage, and a landing's is for one site at its dose's pressure. The bonds and the prefactor are rev-vdW-DF2's, and the prefactor goes with the electronic barrier at 300 °C. The lists of fastest steps rank only scissions, chosen transfers and desorption, and not additions or most other reverse steps, which may be faster.", "cycle": {"simulation": "rev-vdW-DF2's at 300 °C", "outcome": "self-limited growth", "its mean cycle's balance for each Ir atom, to two figures, without traces but with side reactions, which an endless supply of gas can make huge": "Ir(CH2CHCH2)(CO)3(g) + 2.5 Al(CH3)2Cl(g) → 0.041 IrAl3(s) + 0.95 IrAl(s) + 0.09 Al(CH2CHCH2)Cl2(g) + 0.75 Al(CH3)Cl2(g) + 0.11 AlCl3(g) + 0.047 AlHCl2(g) + 0.45 AlCl(g) + 0.59 CH3CHCH2(g) + 0.41 C2H4(g) + 2.1 C2H2(g) + 3 CO(g) + 3.5 H2(g) + 0.29 CH4(g)", "doubt": "For its gases to leave at 300 °C, the model's crowding has to weaken their binding: AlCl's by at least 1.3 eV. On a real face they may stay, or react in another way.", "route": "One closed route along that cycle's net flows, for one unit of IrAl. Others run beside it, so its net reaction needn't be the balance. On balance this route takes up no H2.", "net": {"reaction": "Ir(CH2CHCH2)(CO)3(g) + 2 Al(CH3)2Cl(g) → IrAl(s) + Al(CH3)Cl2(g) + CH3CHCH2(g) + 3/2 C2H2(g) + 3 CO(g) + 5/2 H2(g)", "electronic energy, and free energy at 200, 300 and 400 °C with each gas at 1 bar, in eV": {"rev-vdW-DF2": [4.46, 0.25, -0.49, -1.23], "r²SCAN+rVV10": [4.81, 0.6, -0.14, -0.88], "optB88-vdW": [4.42, 0.21, -0.53, -1.27], "RPBE": [4.31, 0.1, -0.64, -1.38]}, "agreement": "The functionals agree on the sign at 300 °C, where they differ by up to 0.50 eV, or 111% of its mean size.", "by_other_methods": {"about": "Enthalpy at 298 K, partly from measurement. The gases and the solid's free atoms are in each method, in Gaussians, with rev-vdW-DF2's vibrations. The atoms condense by their elements' measured enthalpies of sublimation (CRC Handbook, 2000), and a compound forms from its elements in rev-vdW-DF2. It has no spin–orbit coupling, whose lowering of a heavy atom would put deposition further downhill. No rate or simulation uses it. Against the tabulated enthalpies of 12 reductions of gaseous halides and oxides by H₂, the mean absolute error was 0.46 eV (20% of the mean size) in ωB97M-V, 0.55 (23%) in ωB97M(2) and 0.35 (15%) in CCSD(T). So ωB97M-V missed our pass mark (0.5 eV and 15%). On the 26 reactions by which the slabs' methods were checked, the mean absolute error was 0.72 eV (21% of the mean size) in ωB97M-V, 0.85 (25%) in ωB97M(2) and 0.32 (9.4%) in CCSD(T). On the 3 that burn ligands, the mean absolute error was 1.68 eV (2.7% of the mean size) in ωB97M-V, 1.68 (2.7%) in ωB97M(2) and 0.32 (2.1%) in CCSD(T) (on the 1 that gave a value). No scored case had Rh or Ir.", "enthalpy_at_25_°C_eV": {"CCSD(T)": 3.26, "ωB97M-V": 3.35, "ωB97M(2)": 4.11}}}, "doses": [{"dose": "Ir(CH2CHCH2)(CO)3", "sum": "Ir(CH2CHCH2)(CO)3(g) + Al* → IrAl(s) + CHCHCH* + 3 CO(g) + H2(g)", "steps": [{"step": "Ir(CH2CHCH2)(CO)3(g) → Ir(CH2CHCH2)(CO)3*", "rev-vdW-DF2": [-3.61, 0.0, 3.7, 3.6, 3.6], "r²SCAN+rVV10": [-4.06, 0.0, 3.7, 3.6, 3.6], "optB88-vdW": [-3.5, 0.0, 3.7, 3.6, 3.6], "RPBE": [-1.69, 0.0, 3.7, 3.6, 3.6]}, {"step": "Ir(CH2CHCH2)(CO)3* → Ir(CO)3* + CH2CHCH2*", "rev-vdW-DF2": [-0.46, 0.47, 9.1, 10.0, 10.6], "r²SCAN+rVV10": [-0.47, 0.56, 8.2, 9.2, 9.9], "optB88-vdW": [-0.42, 0.36, 10.3, 10.9, 11.4], "RPBE": [-0.65, 0.27, 11.2, 11.7, 12.1], "bonds_at_the_saddle": "Ir–C 3.47 Å", "log10_prefactor": 14.1}, {"step": "Ir(CO)3* → Ir(CO)2* + CO*", "rev-vdW-DF2": [0.12, 11.4, 11.6, 11.8], "r²SCAN+rVV10": [-0.62, 0.09, 11.7, 11.9, 12.0], "optB88-vdW": [-0.56, 0.11, 11.5, 11.7, 11.9], "RPBE": [-0.68, 0.1, 11.6, 11.8, 12.0], "bonds_at_the_saddle": "Ir–C 2.55 Å", "log10_prefactor": 12.7}, {"step": "Ir(CO)2* → Ir(CO)* + CO*", "rev-vdW-DF2": [0.03, 0.57, 6.6, 7.6, 8.3], "r²SCAN+rVV10": [0.0, 0.54, 6.9, 7.8, 8.5], "optB88-vdW": [0.04, 0.63, 5.9, 7.1, 7.8], "RPBE": [0.02, 0.74, 4.8, 6.1, 7.0], "bonds_at_the_saddle": "Ir–C 2.59 Å", "log10_prefactor": 12.6}, {"step": "CH2CHCH2* → CH2CHCH* + H*", "rev-vdW-DF2": [0.25, 0.9, 4.9, 6.3, 7.4], "r²SCAN+rVV10": [0.22, 0.88, 5.1, 6.5, 7.5], "optB88-vdW": [0.27, 0.94, 4.4, 6.0, 7.1], "RPBE": [0.29, 0.93, 4.6, 6.1, 7.2], "bonds_at_the_saddle": "C–H 1.45 Å", "log10_prefactor": 14.3}, {"step": "CH2CHCH* → CHCHCH* + H*", "rev-vdW-DF2": [-0.42, 0.36, 10.5, 11.0, 11.4], "r²SCAN+rVV10": [-0.5, 0.29, 11.3, 11.7, 11.9], "optB88-vdW": [-0.4, 0.44, 9.7, 10.3, 10.8], "RPBE": [-0.44, 0.38, 10.3, 10.9, 11.2], "bonds_at_the_saddle": "C–H 1.51 Å", "log10_prefactor": 14.2}, {"step": "Ir(CO)* → Ir* + CO*", "rev-vdW-DF2": [0.16, 0.66, 5.6, 6.8, 7.7], "r²SCAN+rVV10": [0.14, 0.62, 6.0, 7.2, 8.0], "optB88-vdW": [0.18, 0.73, 4.9, 6.2, 7.2], "RPBE": [0.21, 0.85, 3.6, 5.1, 6.2], "bonds_at_the_saddle": "Ir–C 2.38 Å", "log10_prefactor": 12.6}, {"step": "CO* → CO(g)", "times": "3", "rev-vdW-DF2": [2.19, 2.19, -6.7, -2.8, -0.1], "r²SCAN+rVV10": [2.42, 2.42, -9.0, -4.7, -1.7], "optB88-vdW": [2.11, 2.11, -5.8, -2.0, 0.6], "RPBE": [1.85, 1.85, -3.1, 0.2, 2.5], "log10_prefactor": 16.5}, {"step": "2 H* → H2*, with no saddle by assumption", "note": "Many starts of H2* fell apart as they relaxed on the learned potential PET-MAD, so the simulation lets it split and rejoin with no saddle, beside any path that has one. DFT didn't test that.", "reaction_energy_eV": {"rev-vdW-DF2": 1.2, "r²SCAN+rVV10": 1.43, "optB88-vdW": 1.09, "RPBE": 1.04}}, {"step": "H2* → H2(g)", "rev-vdW-DF2": [0.04, 0.04, 11.7, 11.6, 11.5], "r²SCAN+rVV10": [0.04, 0.04, 11.7, 11.6, 11.5], "optB88-vdW": [0.06, 0.06, 11.5, 11.5, 11.4], "RPBE": [-0.01, 0.0, 12.2, 12.0, 11.9], "log10_prefactor": 11.9}, {"step": "Ir* → Ir(s)", "reaction_energy_eV": {"rev-vdW-DF2": -1.71, "r²SCAN+rVV10": -1.82, "optB88-vdW": -1.55, "RPBE": -1.53}}, {"step": "1/3 Ir(s) + Al* → 1/3 IrAl3(s)", "times": "3", "reaction_energy_eV": {"rev-vdW-DF2": 0.01, "r²SCAN+rVV10": -0.05, "optB88-vdW": 0.0, "RPBE": -0.2}}, {"step": "1/2 IrAl3(s) → 1/2 IrAl(s) + Al*", "times": "2", "reaction_energy_eV": {"rev-vdW-DF2": -0.5, "r²SCAN+rVV10": -0.49, "optB88-vdW": -0.49, "RPBE": -0.29}}]}, {"dose": "Al(CH3)2Cl", "sum": "2 Al(CH3)2Cl(g) → Al(CH3)Cl2(g) + Al* + 3/2 C2H2(g) + 3 H2(g)", "steps": [{"step": "Al(CH3)2Cl(g) → Al(CH3)2Cl*", "times": "2", "rev-vdW-DF2": [-1.93, 0.0, 4.7, 4.9, 4.8], "r²SCAN+rVV10": [-2.2, 0.0, 4.0, 4.8, 4.8], "optB88-vdW": [-1.87, 0.0, 4.5, 4.9, 4.8], "RPBE": [-0.87, 0.0, 4.9, 4.9, 4.8]}, {"step": "Al(CH3)2Cl* → Al(CH3)Cl* + CH3*", "times": "2", "note": "Its top isn't a converged saddle, but is held where a learned potential's was.", "rev-vdW-DF2": [-0.21, 0.16, 12.4, 12.7, 12.9], "r²SCAN+rVV10": [-0.16, 0.23, 11.6, 12.1, 12.4], "optB88-vdW": [-0.23, 0.11, 12.9, 13.1, 13.1], "RPBE": [-0.32, 0.04, 13.0, 13.1, 13.1], "log10_prefactor": 14.1}, {"step": "Al(CH3)Cl* → AlCl* + CH3*", "times": "2", "note": "Its lowest proposed path had no saddle. Any further barrier is the height of a pose on that path over the lowest one.", "rev-vdW-DF2": [-0.11, 0.36, 8.8, 9.5, 10.0], "r²SCAN+rVV10": [-0.19, 0.21, 10.3, 10.8, 11.1], "optB88-vdW": [-0.04, 0.49, 7.3, 8.2, 8.9], "RPBE": [-0.11, 0.47, 7.6, 8.5, 9.1], "log10_prefactor": 12.6}, {"step": "AlCl* → Al* + Cl*", "rev-vdW-DF2": [1.03, 1.14, 0.3, 2.4, 3.9], "r²SCAN+rVV10": [1.14, 1.27, -1.2, 1.2, 2.8], "optB88-vdW": [1.08, 1.17, 0.0, 2.1, 3.6], "RPBE": [1.39, 1.47, -3.3, -0.6, 1.3], "bonds_at_the_saddle": "Al–Cl 2.78 Å", "log10_prefactor": 12.4}, {"step": "AlCl* + Cl* → AlCl2*", "rev-vdW-DF2": [-0.11, 0.16, 10.7, 11.0, 11.2], "r²SCAN+rVV10": [-0.04, 0.18, 10.4, 10.8, 11.0], "optB88-vdW": [-0.19, 0.13, 11.1, 11.3, 11.5], "RPBE": [-0.18, 0.16, 10.7, 11.0, 11.2], "bonds_at_the_saddle": "Al–Cl 2.67 Å", "log10_prefactor": 12.4}, {"step": "AlCl2* + CH3* → Al(CH3)Cl2*", "note": "Its top isn't a converged saddle, but is held where a learned potential's was.", "rev-vdW-DF2": [0.18, 0.3, 8.7, 9.2, 9.5], "r²SCAN+rVV10": [0.2, 0.22, 9.5, 9.8, 10.1], "optB88-vdW": [0.14, 0.35, 8.1, 8.7, 9.1], "RPBE": [0.25, 0.42, 7.4, 8.1, 8.6], "log10_prefactor": 11.8}, {"step": "Al(CH3)Cl2* → Al(CH3)Cl2(g)", "rev-vdW-DF2": [1.94, 1.94, -2.6, 0.8, 3.2], "r²SCAN+rVV10": [2.15, 2.15, -4.8, -1.0, 1.6], "optB88-vdW": [1.94, 1.94, -2.6, 0.8, 3.2], "RPBE": [0.93, 0.93, 8.2, 9.7, 10.8], "log10_prefactor": 17.9}, {"step": "CH3* → CH2* + H*", "times": "3", "rev-vdW-DF2": [-0.05, 0.48, 8.1, 8.8, 9.3], "r²SCAN+rVV10": [-0.17, 0.39, 9.1, 9.6, 10.0], "optB88-vdW": [0.07, 0.62, 6.6, 7.6, 8.2], "RPBE": [0.08, 0.59, 7.0, 7.8, 8.5], "bonds_at_the_saddle": "C–H 1.55 Å", "log10_prefactor": 13.0}, {"step": "CH2* → CH* + H*", "times": "3", "rev-vdW-DF2": [-0.15, 0.59, 7.9, 8.8, 9.5], "r²SCAN+rVV10": [-0.21, 0.63, 7.5, 8.5, 9.2], "optB88-vdW": [-0.09, 0.59, 7.9, 8.8, 9.5], "RPBE": [-0.16, 0.7, 6.7, 7.9, 8.7], "bonds_at_the_saddle": "C–H 1.48 Å", "log10_prefactor": 14.0}, {"step": "2 CH* → C2H2*", "times": "3/2", "rev-vdW-DF2": [-1.17, 0.81, 3.3, 4.8, 5.9], "r²SCAN+rVV10": [-1.2, 0.86, 2.7, 4.4, 5.5], "optB88-vdW": [-1.25, 0.73, 4.1, 5.5, 6.5], "RPBE": [-1.05, 0.98, 1.5, 3.4, 4.7], "bonds_at_the_saddle": "C–C 2.18 Å", "log10_prefactor": 12.0}, {"step": "C2H2* → C2H2(g)", "times": "3/2", "rev-vdW-DF2": [2.75, 2.75, -11.4, -6.5, -3.0], "r²SCAN+rVV10": [3.1, 3.1, -15.1, -9.5, -5.6], "optB88-vdW": [2.6, 2.6, -9.8, -5.1, -1.8], "RPBE": [2.08, 2.08, -4.2, -0.5, 2.1], "log10_prefactor": 17.7}, {"step": "2 H* → H2*, with no saddle by assumption", "times": "3", "values": "as above"}, {"step": "H2* → H2(g)", "times": "3", "values": "as above"}]}, {"dose": "H2", "sum": "CHCHCH* + 3/2 H2(g) → CH3CHCH2(g)", "steps": [{"step": "H2(g) → H2*", "times": "3/2", "rev-vdW-DF2": [-0.04, 0.0, 5.8, 5.7, 5.7], "r²SCAN+rVV10": [-0.04, 0.0, 5.8, 5.7, 5.7], "optB88-vdW": [-0.06, 0.0, 5.8, 5.7, 5.7], "RPBE": [0.01, 0.01, 5.8, 5.7, 5.7]}, {"step": "H2* → 2 H*, with no saddle by assumption", "times": "3/2", "note": "Many starts of H2* fell apart as they relaxed on the learned potential PET-MAD, so the simulation lets it split and rejoin with no saddle, beside any path that has one. DFT didn't test that.", "reaction_energy_eV": {"rev-vdW-DF2": -1.2, "r²SCAN+rVV10": -1.43, "optB88-vdW": -1.09, "RPBE": -1.04}}, {"step": "CHCHCH* + H* → CH2CHCH*", "rev-vdW-DF2": [0.42, 0.79, 4.3, 5.8, 6.8], "r²SCAN+rVV10": [0.5, 0.79, 4.3, 5.8, 6.8], "optB88-vdW": [0.4, 0.84, 3.8, 5.3, 6.4], "RPBE": [0.44, 0.82, 3.9, 5.5, 6.5], "bonds_at_the_saddle": "C–H 1.51 Å", "log10_prefactor": 12.7}, {"step": "CH2CHCH* + H* → CH2CHCH2*", "rev-vdW-DF2": [-0.25, 0.65, 5.6, 6.8, 7.7], "r²SCAN+rVV10": [-0.22, 0.66, 5.5, 6.7, 7.6], "optB88-vdW": [-0.27, 0.68, 5.3, 6.6, 7.5], "RPBE": [-0.29, 0.64, 5.7, 6.9, 7.8], "bonds_at_the_saddle": "C–H 1.45 Å", "log10_prefactor": 12.5}, {"step": "CH2CHCH2* + H* → CH3CHCH2*", "rev-vdW-DF2": [0.26, 0.94, 2.3, 4.1, 5.3], "r²SCAN+rVV10": [0.3, 0.94, 2.4, 4.1, 5.4], "optB88-vdW": [0.18, 0.99, 1.9, 3.7, 5.0], "RPBE": [0.11, 0.94, 2.4, 4.1, 5.4], "bonds_at_the_saddle": "C–H 1.48 Å", "log10_prefactor": 12.4}, {"step": "CH3CHCH2* → CH3CHCH2(g)", "rev-vdW-DF2": [1.27, 1.27, 4.7, 6.9, 8.4], "r²SCAN+rVV10": [1.5, 1.5, 2.2, 4.8, 6.6], "optB88-vdW": [1.19, 1.19, 5.5, 7.6, 9.0], "RPBE": [0.43, 0.43, 13.0, 13.1, 13.1], "log10_prefactor": 18.0}]}]}, "competing_reactions": {"fastest_steps_of_each_reactant_and_ligand": {"Ir(CH2CHCH2)(CO)3*": [{"step": "Ir(CH2CHCH2)(CO)3* → Ir(CO)3* + CH2CHCH2*", "values": "as above"}, {"step": "Ir(CH2CHCH2)(CO)3* → Ir(CH2CHCH2)(CO)2* + CO*", "rev-vdW-DF2": [-0.88, 7.7, 8.6, 9.2], "r²SCAN+rVV10": [-1.01, 0.5, 7.8, 8.7, 9.3], "optB88-vdW": [-0.86, 0.53, 7.5, 8.4, 9.1], "RPBE": [-1.22, 0.48, 8.0, 8.9, 9.4], "bonds_at_the_saddle": "Ir–C 2.60 Å", "log10_prefactor": 13.1}, {"step": "Ir(CH2CHCH2)(CO)3* + H* → Ir(CO)3* + CH3CHCH2*", "note": "Its top isn't a converged saddle, but is held where a learned potential's was.", "rev-vdW-DF2": [-0.2, 0.77, 5.9, 7.2, 8.2], "r²SCAN+rVV10": [-0.17, 0.87, 4.8, 6.3, 7.4], "optB88-vdW": [-0.24, 0.71, 6.6, 7.8, 8.7], "RPBE": [-0.54, 0.64, 7.3, 8.4, 9.2], "log10_prefactor": 14.0}, {"step": "Ir(CH2CHCH2)(CO)3* → Ir(CH2CHCH2)(CO)3(g)", "rev-vdW-DF2": [3.61, 3.61, -17.9, -11.3, -6.7], "r²SCAN+rVV10": [4.06, 4.06, -22.7, -15.3, -10.1], "optB88-vdW": [3.5, 3.5, -16.7, -10.3, -5.9], "RPBE": [1.69, 1.69, 2.6, 5.6, 7.7], "log10_prefactor": 20.4}], "Al(CH3)2Cl*": [{"step": "Al(CH3)2Cl* → Al(CH3)Cl* + CH3*", "values": "as above"}, {"step": "Al(CH3)2Cl* → Al(CH3)2* + Cl*", "rev-vdW-DF2": [0.28, 8.0, 8.9, 9.6], "r²SCAN+rVV10": [0.23, 0.5, 8.1, 9.0, 9.7], "optB88-vdW": [0.35, 0.56, 7.5, 8.5, 9.3], "RPBE": [0.3, 0.47, 8.4, 9.3, 9.9], "bonds_at_the_saddle": "Al–Cl 4.57 Å", "log10_prefactor": 13.4}, {"step": "Al(CH3)2Cl* → Al(CH3)2Cl(g)", "rev-vdW-DF2": [1.93, 1.93, -1.3, 2.1, 4.5], "r²SCAN+rVV10": [2.2, 2.2, -4.2, -0.3, 2.4], "optB88-vdW": [1.87, 1.87, -0.6, 2.7, 4.9], "RPBE": [0.87, 0.87, 10.0, 11.4, 12.4], "log10_prefactor": 19.1}], "H2*": [{"step": "H2* → 2 H*, with no saddle by assumption", "values": "as above"}, {"step": "H2* → H2(g)", "values": "as above"}, {"step": "H2* → 2 H*", "rev-vdW-DF2": [-1.2, 0.11, 10.2, 10.4, 10.5], "r²SCAN+rVV10": [-1.43, 0.03, 11.0, 11.0, 11.1], "optB88-vdW": [-1.09, 0.13, 10.0, 10.2, 10.3], "RPBE": [-1.04, 0.21, 9.1, 9.5, 9.8], "bonds_at_the_saddle": "H–H 0.77 Å", "log10_prefactor": 11.3}], "CH2CHCH2*": [{"step": "CH2CHCH2* → CH2CHCH* + H*", "values": "as above"}], "CO*": [{"step": "CO* → CO(g)", "values": "as above"}, {"step": "CO* → C* + O*", "rev-vdW-DF2": [1.5, 2.81, -17.1, -12.0, -8.4], "r²SCAN+rVV10": [1.54, 3.0, -19.1, -13.7, -9.8], "optB88-vdW": [1.4, 2.82, -17.2, -12.1, -8.5], "RPBE": [2.09, 3.19, -21.1, -15.4, -11.3], "bonds_at_the_saddle": "C–O 1.79 Å", "log10_prefactor": 12.7}], "CH3*": [{"step": "CH3* → CH2* + H*", "values": "as above"}, {"step": "CH3* → CH3(g)", "rev-vdW-DF2": [2.04, 2.04, -4.9, -1.3, 1.1], "r²SCAN+rVV10": [1.93, 1.93, -3.6, -0.3, 2.0], "optB88-vdW": [1.99, 1.99, -4.3, -0.9, 1.5], "RPBE": [1.58, 1.58, 0.1, 2.8, 4.6], "log10_prefactor": 16.6}]}, "the_precursor_alone": {"about": "One dose and purge of the precursor on the clean face at 400 °C, in rev-vdW-DF2's simulation.", "gases_given_off_less_taken_up_per_nm2": {"CO(g)": 67, "C2H2(g)": 28, "H2(g)": 28, "Ir(CH2CHCH2)(CO)3(g)": -22, "CH3CHCH2(g)": 0.038}, "left_on_each_nm2": {"C2*": 5.6, "Ir*": 0.068}, "one_of_its_routes": "Ir(CH2CHCH2)(CO)3(g) → Ir(s) + 3/2 C2H2(g) + 3 CO(g) + H2(g)", "steps": [{"step": "Ir(CH2CHCH2)(CO)3(g) → Ir(CH2CHCH2)(CO)3*", "values": "as above"}, {"step": "Ir(CH2CHCH2)(CO)3* → Ir(CO)3* + CH2CHCH2*", "values": "as above"}, {"step": "Ir(CO)3* → Ir(CO)2* + CO*", "values": "as above"}, {"step": "Ir(CO)2* → Ir(CO)* + CO*", "values": "as above"}, {"step": "CH2CHCH2* → CH2CHCH* + H*", "values": "as above"}, {"step": "CH2CHCH* → CHCHCH* + H*", "values": "as above"}, {"step": "CHCHCH* → C2H2* + CH*", "rev-vdW-DF2": [0.21, 1.34, -0.8, 1.5, 3.2], "r²SCAN+rVV10": [0.02, 1.31, -0.5, 1.8, 3.4], "optB88-vdW": [0.35, 1.47, -2.3, 0.4, 2.2], "RPBE": [0.33, 1.5, -2.6, 0.1, 2.0], "bonds_at_the_saddle": "C–C 2.13 Å", "log10_prefactor": 13.3}, {"step": "Ir(CO)* → Ir* + CO*", "values": "as above"}, {"step": "CO* → CO(g)", "times": "3", "values": "as above"}, {"step": "2 CH* → C2H2*", "times": "1/2", "values": "as above"}, {"step": "C2H2* → C2H2(g)", "times": "3/2", "values": "as above"}, {"step": "2 H* → H2*, with no saddle by assumption", "values": "as above"}, {"step": "H2* → H2(g)", "values": "as above"}, {"step": "Ir* → Ir(s)", "values": "as above"}]}, "by_thermodynamics": {"about": "Each reactant's most favourable overall reaction by itself or with the film, whatever its rate, among the calculated solids and this network's gases, by rev-vdW-DF2's free energy at 300 °C.", "Ir(CH2CHCH2)(CO)3": {"reaction": "2 IrAl(s) + Ir(CH2CHCH2)(CO)3(g) → Al2O3(s) + 3 Ir(s) + 19/4 C(s) + 5/4 CH4(g)", "electronic energy, and free energy at 200, 300 and 400 °C with each gas at 1 bar, in eV": {"rev-vdW-DF2": [-10.09, -9.28, -9.12, -8.95], "r²SCAN+rVV10": [-10.71, -9.9, -9.74, -9.56], "optB88-vdW": [-10.53, -9.72, -9.56, -9.38], "RPBE": [-6.9, -6.1, -5.93, -5.76]}, "agreement": "The functionals agree on the sign at 300 °C, where they differ by up to 3.81 eV, or 44% of its mean size."}, "Al(CH3)2Cl": {"reaction": "1/3 IrAl(s) + Al(CH3)2Cl(g) → 1/3 AlCl3(s) + 1/3 IrAl3(s) + 1/2 C(s) + 3/2 CH4(g)", "electronic energy, and free energy at 200, 300 and 400 °C with each gas at 1 bar, in eV": {"rev-vdW-DF2": [-1.32, -1.18, -1.15, -1.12], "r²SCAN+rVV10": [-1.44, -1.29, -1.27, -1.24], "optB88-vdW": [-1.29, -1.14, -1.12, -1.09], "RPBE": [-0.86, -0.71, -0.69, -0.66]}, "agreement": "The functionals agree on the sign at 300 °C, where they differ by up to 0.58 eV, or 55% of its mean size."}, "H2": "none"}, "decomposition_in_the_gas": {"method": "Single points in Gaussian bases in our DFT code, on PBE0-D3(BJ) structures, for the single steps that a search with the learned potential OrbMol-v2 found likeliest. Saddles have transition-state theory's rates, and bonds that break without one a ceiling, from rejoining at every collision. The rates are for 10 Pa of the vapour in 100 Pa of N2, and are forward ones alone, so less is lost where the products rejoin. Surfaces, chains and routes of several steps aren't counted, and can be far faster. Against 5 measured rates of silanes' and aluminium alkyls' eliminations at high pressure, the rates were off by a mean factor of 18.1 in ωB97M-V, 19.8 in PBE0-D3(BJ) and 86.0 in r²SCAN-D4. As free-energy barriers, in ωB97M-V, 8 differences between them of over 0.2 eV (0.68 on average) were 29% off, and 100% had the right sign. So ωB97M-V missed our pass mark (tenfold, with differences under 50% off and 85% right in sign). No transition metal's rate was checked, nor the slowing at low pressure. These rates aren't in the simulation.", "Ir(CH2CHCH2)(CO)3": {"fastest_at_400_°C": "Ir(CH2CHCH2)(CO)3 → Ir(CH2CHCH2)(CO)2 + CO", "log10 of a ceiling on the calculated channels' forward rate per second at 200, 300 and 400 °C": {"ωB97M-V": [6.3, 6.6, 6.7], "PBE0-D3(BJ)": [5.6, 6.2, 6.6], "r²SCAN-D4": [5.3, 6.1, 6.5], "ωB97M(2)": [5.9, 6.4, 6.7], "CCSD(T)": [6.3, 6.7, 6.7]}}, "Al(CH3)2Cl": {"fastest_at_400_°C": "Al(CH3)2Cl → Al(CH3)Cl + CH3", "doubts": ["Some of these results are doubtful; see the notes after them."], "log10 of a ceiling on the calculated channels' forward rate per second at 200, 300 and 400 °C": {"ωB97M-V": [-21.8, -14.8, -9.9], "PBE0-D3(BJ)": [-19.4, -12.7, -8.2], "r²SCAN-D4": [-18.0, -11.5, -7.2], "ωB97M(2)": [-21.3, -14.4, -9.6], "CCSD(T)": [-20.6, -13.8, -9.1]}, "notes_on_the_results": {"doubts": ["The splitting of Al2(CH3)4Cl2 isn't counted as decomposition. In ωB97M-V, 0.942% of the formula units in 10 Pa are single Al(CH3)2Cl at 100 °C, and 100% at 400 °C. The total lacks their reactions with each other, and the oligomers' own channels."]}}, "H2": {"fastest_at_400_°C": "H2 → 2 H", "log10 of a ceiling on the calculated channels' forward rate per second at 200, 300 and 400 °C": {"ωB97M-V": [-39.8, -31.6, -25.8], "PBE0-D3(BJ)": [-38.0, -30.1, -24.5], "r²SCAN-D4": [-39.4, -31.3, -25.6], "ωB97M(2)": [-39.8, -31.6, -25.8], "CCSD(T)": [-40.2, -31.9, -26.1]}}}}, "simulated_growth": {"about": "Simulated every 25 °C. Growth is the metal's atoms a nm² in the last cycle, and counts from 0.15. It's unlimited, as in chemical vapour deposition, if it's over 30 or if a dose of the precursor by itself still deposits over a quarter as much after 200 to 1,900 s of it, on the shared steps, which lack any traps or routes that this cycle's add. That deposit may then still be changing, by tenfold or more. What one reactant deposits otherwise is named at about that share, and etching is a net loss of the metal. Such rates assume an endless supply of gas. Self-limited growth needn't be saturated, since the cycle may clear the residues that stop a reactant by itself. A window is where growth is self-limited, the metal's share of the deposit is within 9 at.% of the film's, the precursor doesn't go on depositing with its residues, and no foreign solid is named. One is named only if it's favoured at the end of every dose (in unlimited growth, of the precursor's), among the elements and the incomplete set of compounds, nearly all binary, that were calculated. The face also has to hold over one atom a nm² of each of its foreign elements, even if only in whole ligands, so a solid may be favoured within a window too. Of several, the one that gains most for each of its atoms is named, though another may be more stable. Where the cycles swing, and no solid passes that test in all of them, one that passes it in over half of them is named. Wherever growth passed those tests as self-limited, up to five cycles were also run with the precursor's dose 100 times as long, and likewise with that of any co-reactant with Al or Zn. The precursor's part of a deposit is its metal, and that co-reactant's is all the rest. Unless that part was then under 4.5 atoms a nm², or under 7.5 times the usual growth, whole runs followed with the dose 10 and 100 times as long, and one that swings gives its mean. A rise from one length to the next is steep if each usual dose's length adds over 0.15 atoms a nm², and over a quarter of the usual growth. Growth doesn't count as self-limited where that part passes 45 atoms a nm² (80 for the precursor on a metal, with a co-reactant of Si or B, or with one of Al or Zn where the precursor alone deposits under 0.15) with or after a steep rise, even if it then levels off. Where the hundredfold dose gave under 45, but over 13.5 and over 22.5 times the usual growth, a dose 1,000 times as long was run too, which counts only if its own rise is steep. All those runs start from the clean face, which a longer dose can poison sooner, so a rise can be missed. The amounts are given up to 400 °C, and not for the further runs. All four functionals put every checked deposition from a halide, a carbonyl or RuO4 too far uphill, by about half of its enthalpy's mean size, so a lack of growth, or etching, may be false even where they agree.", "doubt": "Any metal from the precursor by itself grows at this compound face's rates, though it would soon cover the face, so such growth may be false. At 375 to 400 °C in rev-vdW-DF2; 375 to 400 °C in r²SCAN+rVV10; 400 °C in RPBE the deposit rises in step with the precursor's dose, though the precursor alone deposits almost nothing. That run has only the shared steps, and may crowd the precursor's own O, N or Si differently, so either result may be false. The precursor's carbon has no sink in the model's main runs, so any that stays shuts the face, and limits the growth by assumption. A lack of deposition by the precursor alone, or a window's upper end, is therefore no sign that it's stable. In the other limit, if its carbon can also become graphite with no barrier, which may be too easy, the precursor alone first goes on depositing at 275 °C in rev-vdW-DF2. Only bare C atoms and chains become graphite, so any other fragments can jam the face, and delay that by over 100 K. Growth counts as self-limited at 650 °C in optB88-vdW; 625 to 650 °C in RPBE, though it's unlimited at a lower temperature. Only thresholds tell the two apart, so it may still rise in step with the dose.", "rev-vdW-DF2": {"outcomes": {"50 to 75 °C": "no growth of IrAl, with solid Al2O3 favoured", "100 to 125 °C": "self-limited growth, off the film's composition, with solid Al2O3 favoured", "150 °C": "self-limited growth, with solid C favoured", "175 to 200 °C": "self-limited growth", "225 °C": "self-limited growth, with solid C favoured", "250 to 350 °C": "self-limited growth", "375 to 400 °C": "growth; the deposit rises steeply with a longer dose of Ir(CH2CHCH2)(CO)3, to several layers", "425 to 650 °C": "unlimited growth, with solid C favoured"}, "°C": [100, 150, 200, 250, 300, 350, 400], "Ir in a cycle": [4.0, 4.1, 4.5, 8.6, 25], "Al in a cycle": [4.2, 4.5, 4.9, 9.3, 26], "Ir from the precursor alone, with no sink for its carbon": [0.013, 0, 0, 0.018, 0.082, 0.068, 0.028], "Ir from the precursor alone, if its residues can form solids, and its carbon graphite, with no barrier": [0.013, 0, 0, 0.018, 4.1, 5.8, 23], "atoms a nm² in a cycle with longer doses of Ir(CH2CHCH2)(CO)3": {"325 °C": {"times as long": [1, 10, 100], "Ir": [5.1, 12, 55], "Al": [5.6, 13, 57]}, "350 °C": {"times as long": [1, 10, 100], "Ir": [8.6, 25, 180], "Al": [9.3, 26, 180]}, "375 °C": {"times as long": [1, 10, 100], "Ir": [13, 66, 560], "Al": [13, 67, 570]}, "400 °C": {"times as long": [1, 10, 100], "Ir": [25, 180, 1600], "Al": [26, 180, 1600]}}, "where_the_layer_swings_from_cycle_to_cycle_so_that_the_last_ones'_mean_is_given": "250 to 300 °C", "C left in broken ligands by its first dose": [1.1, 7.8, 12, 12, 12, 12, 11], "at_75_°C_where_the_cycles_give_no_growth": {"left_on_each_nm2": {"H*": 7.9, "Al(CH3)*": 5.3, "AlCl*": 0.69}, "most_limiting_step": "None was found within a few cycles, but making Ir(CH2CHCH2)(CO)3* + H* → Ir(CO)3* + CH3CHCH2* ten times faster both ways helps later. Over the last 20 of 200 more cycles the mean growth is 0.0094 with that haste, and 0.00062 without. No other step was followed so long."}}, "r²SCAN+rVV10": {"outcomes": {"50 °C": "no growth of IrAl", "75 to 100 °C": "no growth of IrAl, with solid Al2O3 favoured", "125 to 175 °C": "self-limited growth, off the film's composition, with solid Al2O3 favoured", "200 to 350 °C": "self-limited growth", "375 to 400 °C": "growth; the deposit rises steeply with a longer dose of Ir(CH2CHCH2)(CO)3, to several layers", "425 to 650 °C": "unlimited growth, with solid C favoured"}, "°C": [100, 150, 200, 250, 300, 350, 400], "Ir in a cycle": [0, 3.1, 4.1, 4.2, 5.5, 18], "Al in a cycle": [0, 0.32, 4.1, 4.5, 4.4, 5.7, 18], "Ir from the precursor alone, with no sink for its carbon": [0, 0.012, 0, 0.0068, 0.14], "Ir from the precursor alone, if its residues can form solids, and its carbon graphite, with no barrier": [0, 0.012, 0, 0.0068, 4.2, 5.1, 15], "atoms a nm² in a cycle with longer doses of Ir(CH2CHCH2)(CO)3": {"325 °C": {"times as long": [1, 10, 100], "Ir": [4.6, 7.2, 35], "Al": [4.8, 7.8, 35]}, "350 °C": {"times as long": [1, 10, 100], "Ir": [5.5, 16, 110], "Al": [5.7, 16, 110]}, "375 °C": {"times as long": [1, 10, 100], "Ir": [8.5, 43, 360], "Al": [8.7, 43, 360]}, "400 °C": {"times as long": [1, 10, 100], "Ir": [18, 120, 1100], "Al": [18, 120, 1100]}}, "where_the_layer_swings_from_cycle_to_cycle_so_that_the_last_ones'_mean_is_given": "225 to 350 °C", "C left in broken ligands by its first dose": [3.4, 12, 12, 12, 12, 12], "at_100_°C_where_the_cycles_give_no_growth": {"left_on_each_nm2": {"H*": 13, "AlH(CH3)*": 4.8}, "most_limiting_step": "CO* → CO(g), in the dose and purge of Ir(CH2CHCH2)(CO)3. Its barrier on the bare face is 2.42 eV. Made ten times faster both ways, it raises the growth a few cycles later from 0.00038 to 0.00068, the most of 16 tried that pile up no residue. Over the last 20 of 200 more cycles the mean growth is 0.0025 with that haste, and 0.00064 without."}}, "optB88-vdW": {"°C": [100, 150, 200, 250, 300, 350, 400], "Ir in a cycle": [5.6, 4.6, 5.2, 10], "Al in a cycle": [0, 0.78, 5.6, 4.9, 5.8, 5.8, 11], "Ir from the precursor alone, with no sink for its carbon": [0.013, 0, 0, 0, 0.08, 0.12, 0], "Ir from the precursor alone, if its residues can form solids, and its carbon graphite, with no barrier": [0.013, 0, 0, 0, 0.083, 8.1], "atoms a nm² in a cycle with longer doses of Ir(CH2CHCH2)(CO)3": {"350 °C": {"times as long": [1, 10, 100], "Ir": [5.2, 11, 42], "Al": [5.8, 14, 46]}, "375 °C": {"times as long": [1, 10, 100], "Ir": [8.0, 19, 110], "Al": [8.8, 22, 110]}, "400 °C": {"times as long": [1, 10, 100], "Ir": [10, 42, 160], "Al": [11, 45, 170]}}, "earlier_cycles_that_did_grow_where_the_last_doesn't,_if_ten_or_more": {"100 °C": 12}, "where_the_layer_swings_from_cycle_to_cycle_so_that_the_last_ones'_mean_is_given": "150 °C", "C left in broken ligands by its first dose": [0.3, 6.4, 12, 12, 12, 10, 8.0], "at_100_°C_where_the_cycles_give_no_growth": {"most_limiting_step": "Ir(CH2CHCH2)(CO)* → Ir(CO)* + CH2CHCH2*, in the dose and purge of H2. Its barrier on the bare face is 1.12 eV. Made ten times faster both ways, it raises the growth a few cycles later from 0.1 to 0.67, the most of 12 tried that pile up no residue. Over the last 20 of 200 more cycles the mean growth is 0.59 with that haste, and 0.1 without."}}, "RPBE": {"outcomes": {"50 to 150 °C": "no growth of IrAl", "175 °C": "self-limited growth, off the film's composition", "200 to 225 °C": "self-limited growth, off the film's composition, with solid C favoured", "250 to 375 °C": "self-limited growth", "400 to 425 °C": "growth; the deposit rises steeply with a longer dose of Ir(CH2CHCH2)(CO)3, to several layers", "450 to 600 °C": "unlimited growth, with solid C favoured", "625 to 650 °C": "self-limited growth"}, "°C": [100, 150, 200, 250, 300, 350, 400], "Ir in a cycle": [0, 0.028, 3.9, 7.2], "Al in a cycle": [0, 0, 0.032, 3.4, 7.2], "Ir from the precursor alone, with no sink for its carbon": [0.014, 0, 0.019, 0, 0.06, 0.89, 0], "Ir from the precursor alone, if its residues can form solids, and its carbon graphite, with no barrier": [0.014, 0, 0.019, 0, 0.06, 1.9, 7.1], "atoms a nm² in a cycle with longer doses of Ir(CH2CHCH2)(CO)3": {"375 °C": {"times as long": [1, 10, 100], "Ir": [5.0, 13, 91], "Al": [5.0, 13, 91]}, "400 °C": {"times as long": [1, 10, 100], "Ir": [7.2, 35, 280], "Al": [7.2, 35, 280]}}, "where_the_layer_swings_from_cycle_to_cycle_so_that_the_last_ones'_mean_is_given": "250 °C", "C left in broken ligands by its first dose": [12, 12, 12, 7.0, 2.0], "at_150_°C_where_the_cycles_give_no_growth": {"left_on_each_nm2": {"Al(CH3)*": 5.2, "AlCl*": 0.81}, "most_limiting_step": "Ir(CH2CHCH)* → Ir* + CH2CHCH*, in the dose and purge of Al(CH3)2Cl. Its barrier on the bare face is 1.46 eV. Made ten times faster both ways, it raises the growth a few cycles later from 0.028 to 0.23, the most of 12 tried that pile up no residue. Over the last 20 of 200 more cycles the mean growth is 0.23 with that haste, and 0.029 without. It makes a bare adatom, which real growth may not need."}}, "rev-vdW-DF2, if every adsorbate crowds every other": {"50 to 100 °C": "no growth of IrAl", "125 to 300 °C": "self-limited growth, off the film's composition", "325 °C": "self-limited growth", "350 to 400 °C": "growth; the deposit rises steeply with a longer dose of Ir(CH2CHCH2)(CO)3, to several layers", "425 to 450 °C": "unlimited growth, with solid C favoured", "475 to 650 °C": "unlimited growth, off the film's composition, with solid C favoured"}, "rev-vdW-DF2, if a metal atom can join or leave the film with one halogen, as at a kink": {"50 to 75 °C": "no growth of IrAl, with solid Al2O3 favoured", "100 to 125 °C": "self-limited growth, off the film's composition, with solid Al2O3 favoured", "150 °C": "self-limited growth, with solid C favoured", "175 to 200 °C": "self-limited growth", "225 °C": "self-limited growth, with solid C favoured", "250 to 350 °C": "self-limited growth", "375 to 400 °C": "growth; the deposit rises steeply with a longer dose of Ir(CH2CHCH2)(CO)3, to several layers", "425 to 650 °C": "unlimited growth, with solid C favoured"}}, "one_simulated_cycle": {"about": "The mean of the last 28 of the 100 cycles, which swing, of rev-vdW-DF2's simulation at 300 °C, on each nm². Only the largest amounts are given.", "doses": [{"dose": "Ir(CH2CHCH2)(CO)3", "gases_given_off_less_taken_up": {"CO(g)": 13, "H2(g)": 4.7, "Ir(CH2CHCH2)(CO)3(g)": -4.5, "Al(CH2CHCH2)Cl2(g)": 0.36, "C2H2(g)": 0.24, "AlCl3(g)": 0.16}, "left_after_its_purge": {"AlCl*": 6.1, "CHCHCH*": 3.4, "Al*": 1.5, "C2*": 0.68}, "change_in_solids": {"IrAl(s)": 4.8, "IrAl3(s)": -0.28, "Ir2Al9(s)": -0.02}}, {"dose": "Al(CH3)2Cl", "gases_given_off_less_taken_up": {"H2(g)": 18, "Al(CH3)2Cl(g)": -11, "C2H2(g)": 9.0, "Al(CH3)Cl2(g)": 3.4, "AlCl(g)": 1.9, "CH4(g)": 1.1, "AlCl3(g)": 0.31}, "left_after_its_purge": {"AlCl*": 7.6, "Al*": 4.5, "CHCHCH*": 2.8, "C2*": 1.7}, "change_in_solids": {"IrAl(s)": -0.5, "IrAl3(s)": 0.44, "Ir2Al9(s)": 0.032}}, {"dose": "H2", "gases_given_off_less_taken_up": {"H2(g)": -7.7, "CH3CHCH2(g)": 2.6, "C2H4(g)": 1.8, "CH4(g)": 0.16, "AlHCl2(g)": 0.12, "AlCl(g)": 0.043}, "left_after_its_purge": {"AlCl*": 7.3, "Al*": 4.6}, "change_in_solids": {"IrAl(s)": -0.031, "IrAl3(s)": 0.029}}]}, "simulated_window_up_to_400_°C": {"rev-vdW-DF2": "175 to 200 and 250 to 350 °C", "r²SCAN+rVV10": "200 to 350 °C", "optB88-vdW": "300 to 375 °C", "RPBE": "250 to 375 °C", "agreement": "All have one, and share 300 to 350 °C.", "rev-vdW-DF2, if every adsorbate crowds every other": "325 °C", "rev-vdW-DF2, if the steps whose tops weren't found have no barrier": "175 to 200 and 250 to 350 °C", "rev-vdW-DF2, if a metal atom can join or leave the film with one halogen, as at a kink": "175 to 200 and 250 to 350 °C", "what the precursor's own deposition leaves of each window if its carbon can also become graphite with no barrier": {"rev-vdW-DF2": "175 to 200 and 250 to 275 °C", "r²SCAN+rVV10": "200 to 275 °C", "optB88-vdW": "300 °C", "RPBE": "250 to 325 °C"}, "caveat": "Within rev-vdW-DF2's window, a long dose of the precursor by itself favours solid C. It might go on decomposing on that solid, which the model can't show, so a real window may end far lower.", "solids_within_a_cycle": "At 300 °C, in most or all of the last cycles, rev-vdW-DF2 favours solid C after Ir(CH2CHCH2)(CO)3, by 1.87 eV an atom; and C after Al(CH3)2Cl, by 1.55 eV an atom. The model keeps such atoms on top, for another dose to remove, so a real film may be less pure, or that solid.", "self-limited growth, without the window's other conditions": {"rev-vdW-DF2": "100 to 350 °C", "r²SCAN+rVV10": "125 to 350 °C", "optB88-vdW": "125 to 375 °C", "RPBE": "175 to 375 °C"}}}